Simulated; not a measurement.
{"series": "The resistance of grain boundaries in NiSi2 (fluorite): the misorientation of the (111) twin, on other planes through [1-10]", "what_changes": "the plane's inclination to (111). A member keeps its usual name, which may be another description of the same boundary.", "about": "These values are gathered from the members' own records, and the series may have further members that aren't given here. A pair of members is compared in the methods that have both. The methods disagree on it if two put it in opposite orders, each by more than any stated margin, and it's otherwise too close to tell if one is within that margin. Signs are counted likewise. A percentage is null where the mean size is within the margin. Agreement between methods doesn't show that they're right.", "quantities": [{"quantity": "the specific resistance at 300 K, in fΩ m²", "methods_and_checks": ["Landauer transmission from plane-wave DFT, in r²SCAN, PBEsol and LAK (the meta-GGA of Lebeda, Aschebrock and Kümmel), across one flat, ordered boundary that r²SCAN relaxed from potentials' proposals. The resistance leaves out the perfect crystals' ballistic one. We found no usable measurement of the resistance of a boundary or fault in such a compound. On elemental metals' clean boundaries this method missed its lab check, as in earlier studies, since real polycrystals resisted up to several times as much."], "members": [{"member": "Σ3 (111)[1-10] symmetric tilt boundary, at 0°", "r²SCAN": 4.64, "PBEsol": 3.8, "LAK": 5.23}, {"member": "Σ3 (110)/(114)[1-10] asymmetric tilt boundary, at 35.3°", "r²SCAN": 3.36, "PBEsol": 2.72, "LAK": 3.79}, {"member": "Σ3 (55-1)/(117)[1-10] asymmetric tilt boundary, at 43.3°", "note": "In the transmission's longer slab r²SCAN leaves a force of 0.12 eV/Å on a relaxed atom.", "r²SCAN": 3.79, "PBEsol": 3.07, "LAK": 4.19}, {"member": "Σ3 (22-1)/(001)[1-10] asymmetric tilt boundary, at 54.7°", "note": "In the transmission's longer slab r²SCAN leaves a force of 0.12 eV/Å on a relaxed atom.", "r²SCAN": 3.07, "PBEsol": 2.54, "LAK": 3.49}, {"member": "Σ3 (11-1)/(-1-15)[1-10] asymmetric tilt boundary, at 70.5°", "r²SCAN": 3.09, "PBEsol": 2.57, "LAK": 3.58}, {"member": "Σ3 (112)[1-10] symmetric tilt boundary, at 90.0°", "r²SCAN": 2.03, "PBEsol": 1.8, "LAK": 2.19}], "agreement": {"margin": 0.02, "all methods": {"on_each_member's_sign": {"agree": 6, "disagree": 0}, "on_each_pair's_order": {"agree": 14, "disagree": 0, "too_close_to_tell": 1}}, "PBEsol against r²SCAN": {"on_each_member's_sign": {"agree": 6, "disagree": 0}, "on_each_pair's_order": {"agree": 14, "disagree": 0, "too_close_to_tell": 1}, "mean_difference": -0.58, "mean_absolute_difference_as_percent_of_the_mean_size": 17.4, "mean_absolute_difference_in_changes_between_members_as_percent_of_their_mean_size": 24.3}, "LAK against r²SCAN": {"on_each_member's_sign": {"agree": 6, "disagree": 0}, "on_each_pair's_order": {"agree": 14, "disagree": 0, "too_close_to_tell": 1}, "mean_difference": 0.415, "mean_absolute_difference_as_percent_of_the_mean_size": 12.5, "mean_absolute_difference_in_changes_between_members_as_percent_of_their_mean_size": 15.7}}}]}